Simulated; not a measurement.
{"property": "adsorption energy", "adsorbate": "C4F6", "adsorbate_name": "hexafluorobutadiene", "adsorbate_formula": "C4F6", "surface": "bare W(110)", "series": ["Adsorption of the fluorocarbons on bare W(110), changing the carbon frame", "Adsorption of C4F6 on the close-packed faces of bare metals, changing the metal", "Adsorption of C4F6 on the metals, nitrides and oxides that meet in selective deposition, changing the surface"], "definition": "The energy of the slab with one adsorbate, less those of the relaxed clean slab and the free adsorbate, so that a negative one means binding. It has no zero-point, thermal or spin–orbit term.", "method": "Plane-wave PAW DFT, with a dipole correction and Gaussian smearing of 0.2 eV, extrapolated to none. r²SCAN+rVV10 relaxed the slabs at a cutoff of 570 eV with a Γ-centred 3×3 mesh. rev-vdW-DF2 and vdW-DF2 each relaxed the lowest structure and its references again, with no search of its own (so a looser form may be lower in it) and with the slab scaled to its own lattice, at 510 eV (570 for vdW-DF2). The free adsorbate is in a box, at Γ with 0.01 eV of smearing, relaxed from a conformer that the learned potential OrbMol chose. The DFT code's cutoffs are the middle of a smooth edge, and its single points have its search for lower electronic states. The slab's runs have no spin.", "slab": "The slab was cut from the bulk crystal, with 4 atomic layers. The lowest 2 are held at the bulk's places. Its cell has 64 W, and one adsorbate on one side, which is 0.88 per nm².", "search": "The learned potential PET-MAD with D3 and another learned potential proposed poses from 240 starts and 64 further moves. DFT took a few steps in 16 trials, and went on to relax 4. The search was for the whole molecule, and didn't look for its reactions, whose products may lie much lower. Starts were put in contact, so a barrier may lie between the gas and a structure here.", "known_errors": "Against 16 measured energies of NH₃ and small organic molecules on Cu, Ag, Au and Pt, r²SCAN+rVV10 failed our check. It missed them by 0.22 eV on average (31% of their mean), always binding too strongly, and changes between like cases by 0.22 eV (42%). The other methods' errors in the energies were 11% in rev-vdW-DF2, 34% in vdW-DF2 and 55% in RPBE (4 cases). None of those adsorbates had F. Against the RPA on its own structures, on Cu, Ru, Mo and TiN, r²SCAN+rVV10 bound molecules more strongly by 0.42 eV on average (44%, in 38 cases), and atoms and radicals by 0.45 eV (12%, in 17). rev-vdW-DF2 did so by 21% and 13%. In 70 random cases, two searches that were at least as thorough as this one differed by over 0.05 eV in five (by up to 1.2 eV, or about 50%), and in a sixth only one of them found a minimum with the molecule whole. So a lower structure is missed in a few per cent or more. In 25 cases, 1.3 to 2 times the area moved the energy by 0.02 eV on average (1%), and 0.19 at most. On ten metallic faces two more held layers moved CO's and O's energies by 0.06 eV on average (2%), and by 0.13 at most.", "adsorption_energy_eV": {"r²SCAN+rVV10": -3.18, "rev-vdW-DF2": -2.73, "vdW-DF2": null}, "why_null": {"vdW-DF2": "It didn't keep this form in that functional. It is split into C4F2 (bonded to the surface's W) and 4 × F (bonded to the surface's W). Within the adsorbate 4 C–F bonds opened."}, "agreement": "The 2 functionals agree on the sign. They span 0.45 eV, or 14% of r²SCAN+rVV10's value.", "lower_product_from_another_start": {"about": "So in r²SCAN+rVV10 the whole adsorbate is at best metastable. The barrier to this wasn't calculated and may be high, and other products may lie lower.", "binding": "It is split into 3 × F (bonded to the surface's W) and C4F3 (bonded to the surface's W). Within the adsorbate 3 C–F bonds opened.", "energy_from_the_same_zero_eV": {"r²SCAN+rVV10": -9.31, "rev-vdW-DF2": -8.52, "vdW-DF2": -7.79}}, "log10_of_the_desorption_rate_per_s": {"about": "Only an estimate, which takes the binding energy for the barrier. Its prefactor of 1e16 per second is assumed, and could be off by two or three powers of ten. Each 0.1 eV of error in the energy is about another, and r²SCAN+rVV10 mostly binds too strongly, so the true rate is probably higher, and may lie outside the range. A reaction may come first.", "150 °C": {"r²SCAN+rVV10": -22, "range_over_the_functionals": [-22, -17]}, "300 °C": {"r²SCAN+rVV10": -12, "range_over_the_functionals": [-12, -8]}}, "in_r²SCAN+rVV10": {"geometry": {"about": "A bond here is a distance within 0.4 Å of the sum of two covalent radii, or 0.3 Å with H.", "binding": "4 of its C are each bonded to 1 W of the surface; 3 of its F are each bonded to 1 W of the surface.", "bonds_to_the_surface": {"adsorbate C (which had bonds to 1 C and 2 F) to surface W": {"ang": [2.19, 2.19], "bond_index_ICOBI": [0.6, 0.59]}, "adsorbate C (which had bonds to 2 C and 1 F) to surface W": {"ang": [2.21, 2.31], "bond_index_ICOBI": [0.44, 0.36]}, "adsorbate F (which had bonds to 1 C) to surface W": {"ang": [2.24, 2.3, 2.47], "bond_index_ICOBI": [0.2, 0.18, 0.13]}}, "height_of_its_lowest_C_over_the_outermost_W_ang": 1.99, "its_most_changed_bonds_free_and_adsorbed_ang": {"C–F": [[1.312, 1.505], [1.312, 1.494], [1.349, 1.437], [1.308, 1.353]], "C–C": [[1.333, 1.513], [1.333, 1.505], [1.437, 1.419]]}, "largest_move_in_the_slab_but_for_H_ang": {"W": 0.1}, "shortest_distance_to_its_periodic_images_ang": 5.57}, "parts_of_the_energy_eV": {"straining_the_slab": 0.25, "straining_the_adsorbate": 4.5, "between_its_periodic_images_without_the_slab": 0.0, "joining_the_two_in_those_shapes": -7.93}, "rVV10's_term_within_the_whole_eV": -0.74, "bader_charges_e": {"net_on_the_adsorbate's_atoms": -1.78, "at_its_closest_bonds_before_and_after": {"adsorbate C (which had bonds to 1 C and 2 F)": [1.26, 0.76], "adsorbate C (which had bonds to 2 C and 1 F)": [0.72, 0.24], "adsorbate F (which had bonds to 1 C)": [-0.67, -0.64], "surface W": [-0.06, 0.3]}}, "dipole_of_the_free_adsorbate_debye": 1.0, "work_function_clean_and_covered_eV": [4.99, 5.35], "d_band_centre_of_the_clean_site_from_the_fermi_level_eV": {"W": 0.0}, "other_relaxed_structures": [{"binding": "4 of its C are each bonded to 1 W of the surface; 2 of its F are each bonded to 1 W of the surface.", "closest_bonds": ["adsorbate C (which had bonds to 1 C and 2 F) to surface W, 2.20 Å", "adsorbate C (which had bonds to 1 C and 2 F) to surface W, 2.20 Å"], "energy_from_the_same_zero_eV": -3.16}], "structure": {"about": "In Å, from the slab's nearest atom, with z along the outward normal.", "cell_ang": [[10.951, 0.0, 0.0], [-3.65, 10.325, 0.0], [0.0, 0.0, 28.0]], "adsorbate": ["F 0.12 -0.10 3.12", "C 0.63 -0.65 1.99", "F 2.09 -0.43 2.17", "C 0.37 -2.14 1.93", "F -0.99 -2.40 2.30", "C 1.32 -3.19 2.06", "F 2.53 -2.93 2.68", "C 1.08 -4.68 2.00", "F 1.57 -5.30 3.09", "F -0.40 -4.93 2.15"], "nearest_atoms_of_the_slab": ["W 0.00 0.00 0.00", "W 1.84 -5.24 0.02", "W 0.95 -2.64 -0.15", "W -0.91 -5.22 -0.02", "W 2.75 -0.05 -0.01", "W -1.81 -2.59 -0.02", "W 3.69 -2.66 -0.06", "W 0.02 -7.81 -0.09", "W 1.84 2.55 -0.09", "W -2.71 -0.04 -0.07"]}}, "as_the_other_functionals_relaxed_it": {"rev-vdW-DF2": {"lattice_longer_by_percent": 0.3, "bond_from_its_C_to_W_ang": 2.19}}, "orbital_levels_from_the_vacuum_eV": {"about": "An empty level within 1.2 eV of the vacuum is left out.", "r²SCAN+rVV10": {"free_adsorbate": {"highest_filled": -6.39, "lowest_empty": -1.8}}}, "runs_below": "They are those on the slab with its adsorbate, and any that ran out of memory. The references' had like inputs, and are left out with their warnings. The first steps were stopped after six on purpose, which the DFT code can call a failure.", "run_times": ["relaxations with a learned potential, and not DFT (74 atoms): 39 s on one shared H100.", "search for poses with the learned potential PET-MAD-S 1.6.0 and D3 (74 atoms): 1,232 s on 16 vCPUs (AMD EPYC).", "r²SCAN+rVV10 first steps from several poses in the DFT code, 5 runs (74 atoms): 638 to 2,427 s each on 8 vCPUs (AMD EPYC).", "r²SCAN+rVV10 relaxation, 4 runs (74 atoms): 492 to 2,171 s each on 8 vCPUs (AMD EPYC).", "run in the DFT code that needed more memory, 2 runs: 329 to 748 s each on 8 vCPUs (AMD EPYC).", "r²SCAN+rVV10 single point (74 atoms): 625 s on 16 vCPUs (AMD EPYC).", "r²SCAN+rVV10 single point, 2 runs (74 atoms): 316 to 405 s each on 8 vCPUs (AMD EPYC).", "rev-vdW-DF2 relaxation, 2 runs (74 atoms): 216 to 276 s each on 8 vCPUs (AMD EPYC).", "rev-vdW-DF2 single point, 2 runs (74 atoms): 107 to 211 s each on 8 vCPUs (AMD EPYC, Intel Xeon).", "vdW-DF2 relaxation, 2 runs (74 atoms): 363 to 1,243 s each on 8 vCPUs (AMD EPYC).", "vdW-DF2 single point, 2 runs (74 atoms): 87 to 111 s each on 16 vCPUs (AMD EPYC)."]}